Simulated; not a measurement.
{"series": "The residual resistivity of amorphous Ti–Al–N with about 10 at.% N", "what_changes": "the share of Al, in place of Ti", "about": "These values are gathered from the members' own records, and the series may have further members that aren't given here. A pair of members is compared in the methods that have both. The methods disagree on it if two put it in opposite orders, each by more than any stated margin, and it's otherwise too close to tell if one is within that margin. Signs are counted likewise. A percentage is null where the mean size is within the margin. Agreement between methods doesn't show that they're right.", "quantities": [{"quantity": "the residual resistivity, in µΩ·cm", "methods_and_checks": ["The Kubo–Greenwood formula on plane-wave DFT in VASP, with our own extrapolation from an added scattering rate η to none, in three glasses of about 140 atoms that a learned potential quenched, with their atoms at rest after relaxations by a learned potential and then PBEsol. The cells' scatter leaves a value unsure by several per cent or more, in all the methods alike, so close members' order is unsure. We haven't tested the size of the glass's cell, or the speed of its quench. This method missed its lab check on glasses. r²SCAN (or PBEsol, for one with moments) was off by a factor of 1.5 on average, where our limit for passing is 1.35, against the measured resistivities of 14 amorphous alloys of transition metals with Si, Al or N. It was too low for 12 of them, and sevenfold too low for the richest in Si. It also put two of Ti with Si in the wrong order, among three pairs that differ only in composition. All were of two elements, only one had N, and none had Cu, Ru, Rh, Ir, B, C, O or two transition metals."], "members": [{"member": "17.9 at.% Al", "note": "A glass has some crystalline order, by its bonds' orientations or its Bragg peaks.", "r²SCAN": 201.0, "PBEsol": 184.0, "LDA": 179.0}, {"member": "35.7 at.% Al", "r²SCAN": 214.0, "PBEsol": 203.0, "LDA": 201.0}, {"member": "54.3 at.% Al", "r²SCAN": 184.0, "PBEsol": 177.0, "LDA": 177.0}], "agreement": {"margin": 10.0, "all methods": {"on_each_member's_sign": {"agree": 3, "disagree": 0}, "on_each_pair's_order": {"agree": 2, "disagree": 0, "too_close_to_tell": 1}}, "PBEsol against r²SCAN": {"on_each_member's_sign": {"agree": 3, "disagree": 0}, "on_each_pair's_order": {"agree": 2, "disagree": 0, "too_close_to_tell": 1}, "mean_difference": -11.7, "mean_absolute_difference_as_percent_of_the_mean_size": 5.8, "mean_absolute_difference_in_changes_between_members_as_percent_of_their_mean_size": 33.3}, "LDA against r²SCAN": {"on_each_member's_sign": {"agree": 3, "disagree": 0}, "on_each_pair's_order": {"agree": 2, "disagree": 0, "too_close_to_tell": 1}, "mean_difference": -14.0, "mean_absolute_difference_as_percent_of_the_mean_size": 7.0, "mean_absolute_difference_in_changes_between_members_as_percent_of_their_mean_size": 50.0}}}]}